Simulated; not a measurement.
{"film": "amorphous In–Ga–Zn oxide (In:Ga:Zn = 3:1:1)", "defect": "one added F", "series": "Added F atoms in amorphous In–Ga–Zn oxide (In:Ga:Zn = 3:1:1), from site to site", "method": "Plane-wave PAW DFT in our DFT code, at the one k-point (¼, ¼, ¼) and at the film's own fixed lattice. r²SCAN found the structures, with the middle of a smooth cutoff at 330 eV in the searches and then at 540 eV. HSE06, DD-PBE0 and HISS are single points at those structures, at 510 eV. DD-PBE0 has 1/ε∞ = 0.26 of exact exchange, by the film's calculated ε∞, and HISS is a double range-separated hybrid. An even number of electrons was relaxed without spin, and then tested for a lower magnetic state in r²SCAN, but not in the hybrids. \"HSE06, relaxed\" is no single point, but has each structure converged again in HSE06. At each charge DFT relaxed starting structures about the site. Where a first round of those gave a form of the wanted sort, with an even number of electrons, a learned potential proposed more. The lowest form of that sort was taken, which needn't be the lowest in the cell. Where hops were searched, it then settled, step by step, into any lower minimum that it reaches with its charge kept, either over less than 0.2 eV or, if that minimum is no hop away, by a way no higher than its lowest hop. The film wasn't annealed about it. Only the ion F⁻ was searched, between the film's atoms or in the place of an O that it pushes out. The first starts lay within about 3.5 Å of the chosen O, and were followed wherever they relaxed to. A formation energy has the Fermi level at the same method's conduction edge, counts F from ½F₂ at rest, and has Kumagai and Oba's correction for a charge's images. The edges are from a 2×2×2 mesh through Γ. Electrons that spread over more than a quarter of the atoms are the band's, and give no value. Atoms' charges and spins, lengths and harmonic wavenumbers are r²SCAN's, the last with all but the defect's own atoms held. A free energy adds the ideal gases, those atoms' modes and an O₂'s spin states, less the chosen O's three modes for each O of the film that those atoms include or replace, and no other change in the film's vibrations or edges. To see whether the glass itself had relaxed, each of r²SCAN's forms was undone and relaxed, which can miss a gain. A form one hop away wasn't, and may include one. It's the end of a hop that was recorded, and others may end lower. In, Ga and Zn count as bonded to O, F or N within 2.65, 2.35 and 2.5 Å, and to Cl within 0.35 more. Two anions are bonded within 2.1 Å, or 2.3 with Cl. A metal's count of O leaves out an added O₂. Its bond to O is broken or made if it passes that length by 0.15 Å on both sides. Coordinates are in Å from the middle of the defect's anions, or from the O that has most of a lone hole, as are a form's distances to the chosen site and to other forms. The film's change leaves out any atom that is added or taken out, with its bonds.", "film's_making": "The film is modelled by 8 cubic, periodic and stoichiometric cells of 168 atoms, with no surface and no hydrogen of their own. A learned potential cooled each from a melt, at 10 K/ps from 1,900 to 700 K, at no pressure. r²SCAN relaxed the cells to zero pressure, though a cube keeps a shear stress of about 1 GPa, and aged them: it put a vacancy (neutral, and +2) or a proton at each O, or a hydride beside each metal atom, relaxed, undid that and relaxed again, and kept any form that was over 0.04 eV lower with no O–O or metal–metal bond. A wider search can still find lower ones. A sputtered or ALD film isn't made so, and its structure may differ.", "known_errors": "At 30 sites of ten such defects in three compositions, r²SCAN's search was repeated with up to twice the starts and other random shakes. Of their 55 forms, 51 kept their energy within 0.05 eV. The other four differed by 0.3 to 0.5 eV (20 to 35% of r²SCAN's mean gap), two each way, so a search can miss a lower form. In cells four times as large, relaxed again in r²SCAN at the lower cutoff and with no new search, 55 formation energies moved by 0.13 eV, and 39 levels by 0.12 (root mean squares; both about 9% of that gap). Those of charged added O, of two holes and of two trapped electrons moved by up to 0.5. At the same structures, 16 r²SCAN levels differed in VASP by 0.04 eV, and 47 formation energies by 0.08 (root mean squares; 3 and 6% of that gap).", "lab_check": "No energy or level of this defect in an amorphous film was compared with a measurement, so those and their trends with composition are unchecked. In crystals, the enthalpies of making ZnF₂ and GaF₃ from their metals' oxides and F₂, with O₂ given off, were compared with measured ones, at 298 K and with r²SCAN's harmonic modes. HSE06's were 2.5% off (0.05 eV for each F; a root mean square), within our bar of 0.2 eV, r²SCAN's and DD-PBE0's 3%, and HISS's 6%. HSE06's gap of amorphous InGaZnO₄ is 21% under measured ones, and DD-PBE0's and HISS's are 8 to 9% over.", "cell": {"atoms": "In42 Ga14 Zn14 O98", "side_Å": 13.0, "film's_density_g/cm³": 6.27}, "site": "cell 3, site 136, an O that was chosen at random, apart from its cell's others", "cell's_gap_eV": {"r²SCAN": 1.14, "HSE06": 2.22, "DD-PBE0": 3.01, "HISS": 3.12, "HSE06, relaxed": 2.33}, "calculated_static_permittivity_in_the_correction": 13.9, "charges": [{"charge": "−1", "starting_structures": "54", "it_is": "a fluoride ion", "its_anions": [{"atom": "F", "its_metals_(and_how_many_O_each_has)": "Ga at 1.95 Å (4 O), Zn at 2.12 Å (4 O), In at 2.25 Å (4 O)", "Bader_charge_e": -0.8}], "from_the_chosen_site_Å": 4.65, "film's_change": {"furthest_move": "O by 0.80 Å", "move_over_0.5_Å": "3 O, 1 Zn and 1 In", "bonds_broken": "1 In–O and 2 Zn–O", "bonds_made": "1 In–O, 1 Ga–O and 1 Zn–O"}, "atoms_within_3.5_Å_xyz": "F 0.00 0.00 0.00; Ga 0.65 1.22 1.38; Zn 1.93 -0.48 -0.73; In -1.19 -0.86 -1.70; O 2.14 1.43 0.22; O 0.73 -0.44 -2.49; O -1.04 1.97 1.45; O 1.57 -2.13 0.47; O 0.92 -0.16 2.61; O -1.49 -2.36 -0.37; O -2.60 0.48 -1.17; Zn -0.20 -2.81 0.88; O 0.28 3.42 -0.51", "its_own_atoms'_wavenumbers_cm⁻¹": [427, 300, 204], "formation_energy_eV": {"r²SCAN": -2.98, "HSE06": -2.9, "DD-PBE0": -3.26, "HISS": -3.53, "HSE06, relaxed": -2.93}, "of_which_the_images'_correction_in_r²SCAN_eV": 0.07, "to_add_for_a_free_energy_eV": {"against": "1 bar of F₂", "100 °C": 0.33}}], "notes": ["At charge −1, the film doesn't go back once the defect is undone, but in r²SCAN stays 0.07 eV over where it began."], "note_on_the_runs": "A run of rough relaxations has up to four, with the time of all and the steps of the longest.", "run_times": ["rough r²SCAN relaxations of a search, in our DFT code, 17 runs (168 to 169 atoms): 70 to 1,510 s each on 4 vCPUs (AMD EPYC, Intel Xeon).", "relaxations with a learned potential, and not DFT (169 atoms): 7 s on one shared H100.", "r²SCAN relaxation and single point, in our DFT code, 3 runs (168 to 169 atoms): 210 to 261 s each on 8 vCPUs (AMD EPYC).", "single points in HSE06, DD-PBE0, HISS, with the search for lower states, in our DFT code (169 atoms): 49 s on one H100.", "HSE06 relaxation and single point, in our DFT code (169 atoms): 26 s on one H100.", "r²SCAN force constants by finite differences, in our DFT code, 2 runs (168 to 169 atoms): 208 to 369 s each on 8 vCPUs (AMD EPYC).", "the molecule F₂ in each method, with its modes, in our DFT code (2 atoms): 148 s on 8 vCPUs (AMD EPYC).", "rough r²SCAN relaxations of a search, in our DFT code (168 atoms): 112 s on 8 vCPUs (Intel Xeon).", "single points in HSE06, DD-PBE0, HISS, with the search for lower states, in our DFT code (168 atoms): 48 s on one H200.", "HSE06 relaxation and single point, in our DFT code (168 atoms): 31 s on one H200.", "single points in r²SCAN, HSE06, DD-PBE0, HISS, with the search for lower states, in our DFT code (168 atoms): 135 s on one H200.", "single points in HSE06, with the search for lower states, in our DFT code (168 atoms): 39 s on one H200."]}